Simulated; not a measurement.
{"formula": "FeAl2Br8", "space_group": "C2/m", "property": "relaxed structure and formation energy", "method": {"name": "r²SCAN+U+rVV10 (U = 2.5 eV on Fe)", "program": "dft", "known_error": "On oxides and halides with a U in our tests, it missed measured formation enthalpies by 0.03 eV per atom and volumes by 2% on average. Its competing phases and elements may have used any of our builds. Put on one zero, their energies agreed within 0.13 meV per atom in nine of ten, but about one magnetic run in fifty ended in another state."}, "notes": ["A learned potential took the relaxation's first steps, and DFT finished it. No distortion of lower symmetry was looked for, except any that an order of spins or orbitals brings, so the crystal may be unstable against one.", "The hull is built from a list of measured and predicted phases of these elements, in the same method. Most of those were relaxed by a learned potential and then loosely by DFT, which in a few left the potential's cell as it was.", "The energies of the metals with a U, and of O₂, F₂ and Cl₂, each have a shift that is fitted to measured formation enthalpies.", "A label such as Br1 counts that element's sites, in the structure's order.", "The formation energy is relative to Fe's fitted energy, fcc Al and solid Br₂.", "Our list of phases has no other structure of this formula, so none was compared.", "Its gap is called direct or indirect in the zone of the magnetic cell, which is twice as large as the crystal's primitive cell and folds its bands.", "In our tests on five chlorides and bromides, the gap in r²SCAN with a U was up to 1.5 eV too narrow.", "r²SCAN+U+rVV10 can choose the wrong magnetic order, or give one to a crystal that really has none."], "caution": "Some of these results are doubtful; see the notes after them.", "structure": {"cell": {"a": 13.231, "b": 8.028, "c": 6.249, "beta": 93.05}, "sites": [["Fe", "2a", 0, 0, 0], ["Al", "4i", 0.1751, 0, 0.6261], ["Br", "4i", 0.1704, 0, 0.2521], ["Br", "4i", 0.3404, 0, 0.7363], ["Br", "8j", 0.0849, 0.2244, 0.7593]], "relaxed_in": "r²SCAN+U+rVV10 (U = 2.5 eV on Fe)", "before_relaxation": {"source": "a calculated one from the Open Quantum Materials Database", "space_group": "C2/m", "cell": {"a": 12.499, "b": 10.341, "c": 6.32, "beta": 94.14}, "sites": [["Fe", "2a", 0, 0, 0], ["Al", "4i", 0.1899, 0, 0.6421], ["Br", "4i", 0.18, 0, 0.2682], ["Br", "4i", 0.3663, 0, 0.7538], ["Br", "8j", 0.0926, 0.1742, 0.7735]]}}, "values": {"formation_energy_eV_per_atom": -1.131, "energy_above_hull_meV_per_atom": 4, "band_gap_eV": 3.22, "gap_is_direct": true, "least_direct_gap_eV": 3.22, "density_g_per_cm3": 3.75, "volume_Å3_per_atom": 30.13, "magnetic_order": "antiferromagnetic", "kind_of_order_is_decided_in_this_method": true, "net_moment_μB_per_formula_unit": 0.0, "dimensions_of_bonding": 1, "is_polar": false, "nearest_neighbours_Å": {"Al–Br": 2.26, "Fe–Br": 2.64}, "neighbours": {"Fe": "6 Br (4 at 2.64 and 2 at 2.68 Å) [FeBr₆ octahedron, angles 86 to 94°]", "Al": "4 Br (1 at 2.26, 1 at 2.33 and 2 at 2.34 Å) [AlBr₄ tetrahedron, angles 101 to 113°]", "Br1": "1 Al at 2.33 Å and 1 Fe at 2.68 Å (Al–Br–Fe 124°)", "Br2": "1 Al at 2.26 Å", "Br3": "1 Al at 2.34 Å and 1 Fe at 2.64 Å (Al–Br–Fe 85°)"}, "shortest_distances_of_other_pairs_Å": {"Fe–Al": 3.38}, "lowest_mixture_of_other_formulas": [{"formula": "AlBr3", "space_group": "C2/m", "share_of_atoms": 0.727, "formation_energy_eV_per_atom": -1.246, "structure_is_by_analogy": true}, {"formula": "FeBr2", "space_group": "P-3m1", "share_of_atoms": 0.273, "formation_energy_eV_per_atom": -0.838, "structure_is_from": "the Materials Project"}], "energy_above_that_mixture_meV_per_atom": 4}, "notes_on_the_results": {"notes": ["The lowest orders that were compared lie within 1 meV per magnetic atom of each other, so in this method the crystal would order only below about 10 K, if at all, unless other pairs of spins couple more strongly.", "The crystal's relaxation moved far from the starting structure.", "Through its 6 Br, Fe shares edges with 2 Al, and corners with 2 Al. Through its 4 Br, Al shares an edge with 1 Fe, and a corner with 1 Fe.", "The strongest bonds, judged by their lengths, form chains, and the shortest contact between those is Br–Br at 3.92 Å.", "The AlBr₃ in the mixture lies 26 meV per atom below a measured form, which is in space group P2_1/c (COD 1557154).", "Occupations of the d shells' natural orbitals, out of 1 for each spin, with U = 2.5 eV on Fe: Fe, majority 1.00 × 5 and minority 0.99, 0.13, 0.11, 0.03 × 2.", "The electrons with a U may settle in several states, and this is the lowest that a search found in this cell."]}, "run_times": {"relaxation_and_ground_state": ["The learned potential PET-OMat, first guess at the structure, which DFT may not use (11 atoms): 9 s on 4 vCPUs (Intel Xeon).", "r²SCAN+U+rVV10 single point, 9 runs (11 atoms): from 4 s (24 k-points, light settings) to 29 s (30 k-points, spin-polarised) on 4 vCPUs, summing to 1.9 min.", "r²SCAN+U+rVV10 single point, 13 runs (spin-polarised, light settings): from 5 s (11 atoms, 60 k-points) to 28 s (22 atoms, 24 k-points) on 16 vCPUs, summing to 2.2 min.", "r²SCAN+U+rVV10 search for the lowest filling of the orbitals, 2 runs (9 k-points, spin-polarised, light settings): 36 s (11 atoms) and 40 s (22 atoms) on 4 vCPUs (AMD EPYC).", "r²SCAN+U+rVV10 relaxation, 5 runs (spin-polarised): from 6 s (11 atoms, 30 k-points, 2 steps) to 25 s (22 atoms, 72 k-points, 2 steps) on 16 vCPUs, summing to 93 s.", "r²SCAN+U+rVV10 single point with band energies, 2 runs (22 atoms, 72 k-points, spin-polarised): 27 s (bands at 10 k-points) and 62 s (bands at 47 k-points) on 16 vCPUs (Intel Xeon).", "Together these used 97 vCPU-minutes."]}}